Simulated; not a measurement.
{"formula": "MnB2", "space_group": "P6/mmm", "property": "the elastic constants, and the bulk, shear and Young's moduli, in HSE06+D3", "method": {"name": "small strains in HSE06, starting from the crystal as relaxed in HSE06+D3", "program": "dft", "run_in": "HSE06+D3", "by_quantity": ["bulk modulus: HSE06+D3, Hill's mean"], "in_general": "The crystal is relaxed in HSE06, with D3 dispersion if its ground state is in HSE06+D3 or has layers, chains or molecules, and strained slightly along each independent direction, in its magnetic order. Each cell's atoms are relaxed on a coarse k-mesh, and r²SCAN's change of stress on a fine one corrects for that, except in magnetic, correlated or nearly gapless insulators. The moduli are Hill's means at 0 K. The DFT code relaxes the crystal and each strained cell's atoms, and gives the stresses. Our own scripts combine them and fit the constants."}, "caution": "Some of these results are doubtful; see the notes after them.", "values": {"bulk_modulus_in_HSE06+D3_in_GPa": 187, "shear_modulus_in_HSE06+D3_in_GPa": 176, "Young's_modulus_in_HSE06+D3_in_GPa": 402}, "structure": {"cell": {"a": 3.003, "c": 3.067}, "sites": [["Mn", "1a", 0, 0, 0], ["B", "2d", "1/3", "2/3", 0.5]], "relaxed_in": "HSE06+D3", "starting_structure": "a measured one from the Crystallography Open Database"}, "notes_on_the_results": {"notes": ["The DFT code strained the relaxed crystal in HSE06+D3. Its largest moment is 3.42 μB. Its stresses are corrected for a coarse k-mesh by runs of r²SCAN+rVV10. r²SCAN has next to no gap there, so that correction is rough. HSE06 is poor for d metals. In a magnetic alloy or element, HSE06+D3 has several states of the d orbitals, and one of lower symmetry may lie below this one. In our tests in HSE06 one did in four of eight such metals, by 0.04 to 0.21 eV per atom.", "Elastic constants in GPa (atoms relaxed under strains of about 2%, x along a and y in the plane of a and b): C₁₁ = 553, C₁₂ = 104, C₁₃ = 34.8, C₃₃ = 311, C₄₄ = 136.", "A polycrystal, by Hill's mean: bulk modulus 187 GPa, shear modulus 176 GPa, Young's modulus 402 GPa, Poisson's ratio 0.14.", "With 405 k-points on the coarse mesh in place of 256, the bulk and shear moduli are 182 and 173 GPa, and single strains' stiffnesses move by up to 7%.", "Held at the hybrid's lattice and not its own, and with its atoms relaxed, r²SCAN+rVV10 gives a bulk modulus of 184 GPa and a shear modulus of 159 GPa."], "on_the_method": {"caveats": ["The DFT code strained the relaxed crystal in HSE06+D3. Its largest moment is 3.42 μB. Its stresses are corrected for a coarse k-mesh by runs of r²SCAN+rVV10.", "With 405 k-points on the coarse mesh in place of 256, the bulk and shear moduli are 182 and 173 GPa, and single strains' stiffnesses move by up to 7%.", "r²SCAN has next to no gap there, so that correction is rough. HSE06 is poor for d metals. In a magnetic alloy or element, HSE06+D3 has several states of the d orbitals, and one of lower symmetry may lie below this one. In our tests in HSE06 one did in four of eight such metals, by 0.04 to 0.21 eV per atom."]}}, "run_times": {"this_calculation": ["r²SCAN+rVV10 relaxation in a fixed cell for the elastic constants, 5 runs (6 atoms, 5,324 k-points, spin-polarised): from 7 s (1 step) to 43 s (3 steps) on 16 vCPUs, summing to 1.8 min.", "HSE06+D3 relaxation in a fixed cell for the elastic constants, 5 runs (6 atoms, 256 k-points, spin-polarised): from 19 s (1 step) to 4.5 min (3 steps) on 16 vCPUs, summing to 8.8 min.", "r²SCAN+rVV10 single point for the elastic constants, 9 runs (6 atoms, spin-polarised): from 3 s (256 k-points) to 7 s (405 k-points) on 4 vCPUs (AMD EPYC), summing to 39 s.", "r²SCAN+rVV10 single point for the elastic constants, 5 runs (6 atoms, 5,324 k-points, spin-polarised): 4 to 50 s each on 16 vCPUs, summing to 92 s.", "HSE06+D3 single point for the elastic constants, 4 runs (6 atoms, 405 k-points, spin-polarised): 40 s to 2.4 min each on 16 vCPUs, summing to 5.2 min.", "Together these used 4.7 vCPU-hours."]}}